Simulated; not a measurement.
{"formula": "Zr2Se3S", "space_group": "Pmn2_1", "property": "effective masses", "method": {"name": "r²SCAN+rVV10 without spin–orbit coupling or phonons, as the bare bands' conductivity masses, averaged over each edge's carriers at 300 K", "program": "The DFT code and BoltzTraP2 26.3.1", "known_error": "In our tests against HSE06 with spin–orbit coupling, r²SCAN's mean masses were 8% off for the electrons of 12 semiconductors and 13% off for the holes of nine, which were mostly too light."}, "notes": ["The layers lie in the ab plane.", "A carrier's mass is the harmonic mean over directions.", "The distance to the next band is the least at one k-point, among the states within 0.1 eV of the edge.", "Values are capped at 50 mₑ. A heavier mass is only rough, and the interpolation's noise can make it far too light.", "Coordinates of k are in the reciprocal axes of the conventional cell."], "caution": "The crystal's structure or ground state is in some doubt; see the notes after the results.", "values": {"electron_mass_mₑ": 0.81, "electron_masses_by_direction_mₑ": {"along b": 0.43, "along a": 0.72, "along c": "over 50"}, "electron_mass_within_layers_mₑ": 0.54, "electron_density_of_states_mass_mₑ": 2.5, "effective_density_of_conduction_states_at_300_K_per_cm3": 1e+20, "conduction_bottom_at": "zone-boundary point k = (0.5, 0.5, 0)", "distance_to_the_next_conduction_band_eV": 0.0, "hole_mass_mₑ": 0.49, "hole_masses_by_direction_mₑ": {"along a": 0.35, "along b": 0.59, "along c": 0.64}, "hole_mass_within_layers_mₑ": 0.44, "hole_density_of_states_mass_mₑ": 0.87, "effective_density_of_valence_states_at_300_K_per_cm3": 2e+19, "valence_top_at": "Γ", "distance_to_the_next_valence_band_eV": 0.0}, "structure": {"cell": {"a": 3.762, "b": 6.513, "c": 12.418}, "sites": [["Zr", "2a", 0, 0.0804, 0], ["Zr", "2a", 0, 0.4146, 0.4987], ["Se", "2a", 0, 0.4163, 0.1253], ["Se", "2a", 0, 0.7491, 0.8703], ["Se", "2a", 0, 0.75, 0.3713], ["S", "2a", 0, 0.0837, 0.6108]], "relaxed_in": "r²SCAN+rVV10", "starting_structure": "a calculated one from the Open Quantum Materials Database"}, "ground_state": {"method": "r²SCAN+rVV10", "program": "dft", "energy_above_hull_meV_per_atom": 7, "magnetic_order": "none"}, "notes_on_the_results": {"notes": ["Electrons, whose edge lies at the zone-boundary point k = (0.5, 0.5, 0): 0.43 mₑ along b, 0.72 along a and 72 along c, with a harmonic mean of 0.81. Within the layers the mass runs from 0.43 mₑ along b to 0.72 along a, with a harmonic mean of 0.54. Their density-of-states mass, with all bands and valleys, is 2.54 mₑ. Two bands meet at the edge.", "The remaining notes are on the crystal's structure and ground state.", "At its size, the gap in r²SCAN+rVV10 is typically 20 to 40% too narrow, by our tests, and can be under half the real one."]}, "run_times": {"this_property": ["r²SCAN+rVV10 single point with band energies, 6 runs (12 atoms, 80 k-points): from 17 s (bands at 45 k-points) to 33 s (bands at 320 k-points) on 16 vCPUs (AMD EPYC), summing to 2.9 min.", "r²SCAN+rVV10 single point with band energies (12 atoms, 80 k-points, bands at 1 k-point): 22 s on 4 vCPUs (AMD EPYC).", "BoltzTraP2, band interpolation and Boltzmann transport (12 atoms, 9 bands, 731 irreducible k-points): 17 s on 4 vCPUs (Intel Xeon).", "Together these used 49 vCPU-minutes."]}}